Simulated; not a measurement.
{"formula": "YCoRuB2", "space_group": "I-4m2", "property": "optical response and colour of a metal", "method": {"name": "r²SCAN", "program": "dft", "known_error": "In our tests on 21 metals, its reflectance near 633 nm missed the measured one by 4 percentage points in the median, but by 19 to 28 in copper, TiN and AuAl₂, and in an earlier test by 38 in VN."}, "notes": ["The spectrum is that of independent particles, without local fields or spin–orbit coupling. The free electrons' damping isn't calculated, but taken as 0.1 eV. The transitions between bands are smeared by 0.1 eV, and their lifetimes, which would smooth peaks and dips, are left out.", "A reflectance is a flat surface's at normal incidence, and the colour is that of its mirror reflection in daylight. They and ε are means over polarisations. The film is free-standing and has that mean ε, and the sunlight is AM1.5G. The sphere is far smaller than the wavelength, and a value for a range is a mean over photon energy. The dip is the lowest clear local minimum from 390 to 750 nm, and its place is only rough.", "The lowest plasmon is taken as the first energy at which ε₁ rises through zero with an ε₂ under 2, or under 5 if that zero is sharp. The strongest peak of energy loss can lie far higher. Over 8 eV ε₁ often grazes zero, so the plasmon can be many eV wide, and another zero could have counted. Its energy hasn't been tested against measurement.", "The remaining notes are on the crystal's structure and ground state.", "r²SCAN puts the magnetic metals Cr, Fe and Co too low in energy beside many of their compounds, so one that has been made can seem unstable, most of all where that element is among its competing phases."], "structure": {"cell": {"a": 3.737, "c": 9.411}, "sites": [["Y", "2a", 0, 0, 0], ["Co", "2c", 0, 0.5, 0.25], ["Ru", "2d", 0, 0.5, 0.75], ["B", "4e", 0, 0, 0.3395]], "relaxed_in": "r²SCAN", "starting_structure": "a calculated one from the Alexandria database"}, "values": {"unscreened_plasma_energy_of_free_electrons_eV": 2.72, "least_unscreened_plasma_energy_over_polarisations_eV": 1.95, "polarisation_of_plasmon_and_onset": "across c", "lowest_plasmon_eV": 15.94, "interband_onset_eV": null, "reflectance_percent": {"450 nm": 39, "550 nm": 42, "633 nm": 45, "650 nm": 46}, "permittivity_at_633_nm": {"ε1": 2.6, "ε2": 14}, "dip_in_reflectance": {"wavelength_nm": 400, "reflectance_percent": 35}, "interband_ε2": {"0.5 eV": 85, "0.75 eV": 37, "1 eV": 17, "1.25 eV": 18, "1.5 eV": 19, "2 eV": 13, "3 eV": 9.4, "5 eV": 8.4}, "colour_CIELAB": {"L*": 71, "a*": -1, "b*": 4, "C*": 4}, "sunlight_absorbed_by_an_opaque_piece_percent": 51, "daylight_through_a_10_nm_film_percent": 32, "width_of_hyperbolic_range_eV": 0.0, "absorption_of_a_small_sphere_in_water_um2_per_um3": {"400 to 700 nm": 17, "700 to 1350 nm": 7.1}, "mean_interband_ε2_from_800_to_2500_nm": 29}, "ground_state": {"method": "r²SCAN", "program": "dft", "energy_above_hull_meV_per_atom": 36, "magnetic_order": "none"}, "notes_on_the_results": {"notes": ["The free electrons' plasma energy is 2.72 eV (3.0 across c and 2.0 along c). The plasmon is given for light polarised across c, where the crystal conducts best. That polarisation's ε₁ first rises through zero at 0.28 eV, but with an ε₂ of 124 that is too damped to count as a plasmon. The lowest zero that is sharp, or has little loss, is the plasmon at 15.94 eV.", "Up to 8 eV, the mean ε₂ of the transitions between bands has a local peak of 112 at 0.4 eV. For light polarised across c, the ε₂ of the transitions between bands is already over 1 at 0.3 eV, the lowest energy that is looked at, so no onset is given. A clear window, in which it stays under 1 just above the plasmon, is looked for only where the plasmon lies under 5 eV.", "At 633 nm, by axis, ε is 4.4 + 15i across c and −1.0 + 9.8i along c.", "The absorption of a small sphere of it in water has no strong, clear peak between 0.5 and 5 eV, but rises to 41 μm² per μm³ by 5 eV. The sphere's plasmon needs ε₁ near −3.5 and a small ε₂.", "From 1.46 eV to 2.05 eV, ε₁ is negative for one polarisation and positive for another, and that is the widest of several such stretches. But to count as hyperbolic it has to be larger in size than ε₂ in both, and no such range is 0.05 eV wide. Within that stretch it comes nearest at 1.76 eV, where ε is 5.1 + 17i across c and −3.8 + 13i along c."]}, "run_times": {"this_property": ["r²SCAN single point with independent-particle optics (5 atoms, 864 k-points, 63 bands, k·p interpolation between the k-points): 39 s on 4 vCPUs (AMD EPYC)."]}}